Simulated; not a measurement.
{"formula": "MnGeP2", "space_group": "I-42d", "property": "the band gap in LAK, TASK, mTASK or HLE17, semilocal stand-ins for a hybrid", "method": {"name": "a meta-GGA made for gaps, starting from the crystal as relaxed in r²SCAN", "program": "VASP 6.6.1", "settings": {"functional": "HLE17"}, "run_in": "HLE17", "in_general": "Each meta-GGA is self-consistent on the ground state's structure and magnetic order, without spin–orbit coupling. Against measured gaps, our mean signed errors for s–p semiconductors and for insulators over 4.5 eV were: TASK +0.1 and −0.5 eV, mTASK +0.4 and +0.5, LAK −0.2 and −2.4, HLE17 −0.3 and −1.7, and r²SCAN −0.6 and −2.5. All were low for oxides with empty d shells, and TASK averaged −0.7 in oxides and fluorides. VASP gives the levels, and our own scripts find the band edges. Any check in GPAW calls Libxc through a wrapper of our own for LAK and HLE17, and makes some of its PAW files afresh.", "caveats": ["HLE17's authors scaled its exchange and correlation empirically, partly to match semiconductors' measured band gaps, and this crystal may have been among those used."]}, "structure": {"cell": {"a": 5.578, "c": 10.585}, "sites": [["Mn", "4a", 0, 0, 0], ["Ge", "4b", 0, 0, 0.5], ["P", "8d", 0.2631, 0.25, 0.125]], "relaxed_in": "r²SCAN", "starting_structure": "a calculated one from the Alexandria database"}, "values": {"band_gap_in_HLE17_in_eV": 1.51, "excess_of_the_least_direct_gap_over_the_band_gap_in_HLE17_in_eV": 0.34}, "notes_on_the_results": {"notes": ["Band gap in HLE17, by VASP, on the structure and in the magnetic order that r²SCAN gave: 1.51 eV, indirect, from a point near k = (0.05, 0.05, 0) to the zone-boundary point k = (0, 0, 1). The least direct gap is 1.85 eV, at a point near k = (0.21, 0.04, 1). Here k is in the reciprocal axes of the conventional cell.", "Band gap in r²SCAN itself, by our DFT code in the ground state: 1.11 eV, indirect, from Γ to the zone-boundary point k = (0, 0, 1).", "Moments within atomic spheres in HLE17: Mn 4.15 μB (r²SCAN has 3.91)."]}, "run_times": {"this_calculation": ["VASP, HLE17 ground state and band-edge search, including its r²SCAN start (8 atoms, 75 k-points, spin-polarised): 11 min on 16 vCPUs (AMD EPYC)."]}}